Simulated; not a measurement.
{"series": "Y adatoms on faces of Ni", "what_changes": "the face", "about": "These values are gathered from the members' own records, and the series may have further members that aren't given here. A pair of members is compared in the methods that have both. The methods disagree on it if two put it in opposite orders, each by more than any stated margin, and it's otherwise too close to tell if one is within that margin. Signs are counted likewise. A percentage is null where the mean size is within the margin. Agreement between methods doesn't show that they're right.", "quantities": [{"quantity": "barrier for hopping, in the easiest direction, in eV", "methods_and_checks": ["Plane-wave PAW in the DFT code. Sites and paths were searched on a learned potential that was corrected to each member's first method, and were converged in every semilocal one, while any hybrid's values are single points. A barrier for hopping is the highest saddle on the lowest route that was found from the adatom's lowest site to a copy of it, less that site's energy. On flat faces, mostly of metals, r²SCAN+rVV10's barriers have a median error of 26% against 87 measurements, which misses our mark of 20%."], "members": [{"member": "Ni(100)", "RPBE": 0.26, "r²SCAN+rVV10": 0.231}, {"member": "Ni(111)", "RPBE": 0.062, "r²SCAN+rVV10": 0.057}], "agreement": {"margin": 0.02, "r²SCAN+rVV10 against RPBE": {"on_each_member's_sign": {"agree": 2, "disagree": 0}, "on_each_pair's_order": {"agree": 1, "disagree": 0}, "mean_difference": -0.017, "mean_absolute_difference_as_percent_of_the_mean_size": 10.6, "mean_absolute_difference_in_changes_between_members_as_percent_of_their_mean_size": 12.1}}}, {"quantity": "adsorption energy, in eV", "methods_and_checks": ["Plane-wave PAW in the DFT code. Sites and paths were searched on a learned potential that was corrected to each member's first method, and were converged in every semilocal one, while any hybrid's values are single points. An adsorption energy is from the clean slab and the free atom, and is negative where the atom binds. Against 26 measured adsorption energies of metal atoms, nearly all on metals, r²SCAN+rVV10's median error is 26% (0.53 eV; always guessing the measured median gives 15%), and it binds too strongly in 21. That misses our mark of 10%."], "members": [{"member": "Ni(100)", "RPBE": -5.118, "r²SCAN+rVV10": -5.96}, {"member": "Ni(111)", "RPBE": -5.074, "r²SCAN+rVV10": -5.754}], "agreement": {"margin": 0.02, "r²SCAN+rVV10 against RPBE": {"on_each_member's_sign": {"agree": 2, "disagree": 0}, "on_each_pair's_order": {"agree": 1, "disagree": 0}, "mean_difference": -0.761, "mean_absolute_difference_as_percent_of_the_mean_size": 14.9, "mean_absolute_difference_in_changes_between_members_as_percent_of_their_mean_size": 368.2}}}]}